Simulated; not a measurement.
{"formula": "Pt6ZnIn", "space_group": "P4/mmm", "property": "electric field gradients and quadrupole couplings", "method": {"name": "r²SCAN", "program": "dft", "known_error": "These runs use's own PAW data, which differ from the ground state's."}, "notes": ["The gradients are for atoms at rest. Vzz is the tensor's principal value of largest size. A coupling is the size of eQVzz/h, for the isotope's tabulated quadrupole moment Q (Stone, IAEA, INDC(NDS)-0833, 2021). A site's number counts its element's sites in the structure's order.", "Spin–orbit coupling is left out, which can move the gradients at and beside Pt and In. In our tests it moved some heavy elements' by next to nothing, and Bi's in Bi₂Se₃ by over half."], "caution": "Some of these results are doubtful; see the notes after them.", "structure": {"cell": {"a": 3.96, "c": 7.895}, "sites": [["Pt", "1a", 0, 0, 0], ["Pt", "1b", 0, 0, 0.5], ["Pt", "4i", 0, 0.5, 0.2402], ["Zn", "1c", 0.5, 0.5, 0], ["In", "1d", 0.5, 0.5, 0.5]], "relaxed_in": "r²SCAN", "starting_structure": "a calculated one from the Alexandria database"}, "values": {"sites": {"Pt1": {"Vzz_1e21_V_per_m2": -6.1, "asymmetry": 0.0, "Vzz_axis": "along c"}, "Pt2": {"Vzz_1e21_V_per_m2": -10.5, "asymmetry": 0.0, "Vzz_axis": "along c"}, "Pt3": {"Vzz_1e21_V_per_m2": -8.25, "asymmetry": 0.04, "Vzz_axis": "at right angles to c"}, "Zn": {"Vzz_1e21_V_per_m2": -0.2, "asymmetry": 0.0, "isotope": "67Zn", "quadrupole_coupling_size_MHz": 0.584, "highest_NQR_line_MHz": 0.175}, "In": {"Vzz_1e21_V_per_m2": 0.97, "asymmetry": 0.0, "isotope": "115In", "quadrupole_coupling_size_MHz": 18.2, "highest_NQR_line_MHz": 3.03}}}, "ground_state": {"method": "r²SCAN", "program": "dft", "energy_above_hull_meV_per_atom": 6, "magnetic_order": "none"}, "notes_on_the_results": {"notes": ["By Löwdin's projections in the DFT code, Pt1's d orbitals hold 9.01 electrons, and dxy + dx²−y² − (dxz + dyz)/2 − dz² is +0.13, with z along the axis of Vzz; Pt2's d orbitals hold 9.05 electrons, and dxy + dx²−y² − (dxz + dyz)/2 − dz² is +0.05, with z along the axis of Vzz; Pt3's d orbitals hold 9.03 electrons, and dxy + dx²−y² − (dxz + dyz)/2 − dz² is +0.10, with z along the axis of Vzz. These counts move charge from anions to cations, so they compare only between sites with like neighbours, and to about 0.03 electron. A positive imbalance makes Vzz more positive, but uneven p orbitals, which aren't counted, often outweigh it.", "The gradient at Pt1, Pt2 and Pt3 is what is left of large parts that cancel.", "At Zn and In, a coarser mesh of k-points may change the gradient by up to a quarter, or by 0.04 × 10²¹ V/m² where it is small.", "We haven't compared a gradient at Pt1, Pt2 and Pt3 with measurement, so the known error doesn't cover it."]}, "run_times": {"this_property": ["r²SCAN single point with electric field gradients (8 atoms, 3,150 k-points): 52 s on 4 vCPUs (Intel Xeon).", "r²SCAN single point with electric field gradients on a coarser k-mesh as a check (8 atoms, 1,536 k-points): 65 s on 4 vCPUs (Intel Xeon).", "r²SCAN single point (8 atoms, 810 k-points): 29 s on 4 vCPUs (AMD EPYC).", "Together these used 9.7 vCPU-minutes."]}}